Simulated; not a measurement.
{"material": "amorphous Si₆₆B₂₅Zr₉ oxynitride with 17% N", "family": "silicate glasses and oxynitrides", "design": {"base": "Si", "second": "Zr", "second_percent": 9, "third": "B", "third_percent": 25, "fourth": null, "fourth_percent": 0, "nitrogen": 17}, "nominal_atomic_percent": {"B": 9.16, "N": 10.77, "O": 52.58, "Si": 24.19, "Zr": 3.3}, "method": "One cell of this glass, which learned potentials quenched from the melt and DFT then relaxed. One cell's values scatter about the glass's. Springs kept the hot anions from pairing. So fast a quench leaves more disorder than a real glass has, and the composition may really crystallise or unmix. VASP then calculated the cells in r²SCAN+rVV10 at one k-point, without spin. A cell counts as relaxed if no force is over 0.15 eV/Å. A learned potential proposes how the ions follow a strain or a field, and directions in which it slides are pinned. That can leave one cell's modulus a fifth too high. The moduli are Voigt's averages, an upper bound. Neighbours are counted within 1.32 times the cation's usual distance to its three nearest anions, and their means are over the cations. The mean bond length averages each kind of bond's median. The formation energy is from the elements' crystals and molecules, whose runs had their own cutoff and k-meshes, with no correction. The electrons' responses are plain r²SCAN's. The spectrum is of independent electrons on a finer mesh, with the empty bands raised by HSE06's shift. Tauc's line is fitted where α is 30,000 to 200,000 per cm, and no gap is given where it ends well below the cells' lowest transitions. The index is at 633 nm, from ε∞ in a finite field, with that spectrum's dispersion.", "check_against_measurements": {"summary": "Against measurements on dense films and bulk glasses of oxides and oxynitrides, this method's mean error, and its root-mean-square error in a change, were: density 1% low and 5% (45 cases); Young's modulus 18% low and 21% (29 cases); index 1% high and 3% (34 cases); dielectric constant κ 3% low and 37% (76 cases); Tauc gap 13% low and 23% (31 cases, and 1 with no value). Over amorphous materials of all sorts, they were 1% high and 2% for 50 bond lengths, and 1% high and 13% for 53 coordination numbers. No formation energy or thermal conductivity was compared.", "properties": {"density": {"bar": "met", "least_change_taken_as_resolved": "12%"}, "Young's modulus": {"bar": "missed, with an error in a change of 21% (23% among films), against a bar of 11% and 64% for predicting no change", "least_change_taken_as_resolved": "26%"}, "refractive index": {"bar": "missed, with an error in a change of 4.1% among films, against a bar of 3.5% and 19% for predicting no change", "least_change_taken_as_resolved": "7%"}, "dielectric constant κ": {"bar": "missed, with an error in a change of 37% (45% among films), against a bar of 15% and 90% for predicting no change", "least_change_taken_as_resolved": "57%"}, "Tauc gap": {"bar": "missed, with an error in a change of 23%, against a bar of 9% and 39% for predicting no change", "least_change_taken_as_resolved": "26%"}, "mean bond length": {"bar": "missed, with an error in a change of 2.7% among films, against a bar of 2% and 22% for predicting no change", "least_change_taken_as_resolved": "4%"}, "mean coordination number": {"bar": "missed, with an error in a change of 13% (15% among films), against a bar of 10% and 69% for predicting no change", "least_change_taken_as_resolved": "17%"}}}, "caution": "Some of these results are doubtful; see the notes after them.", "atoms_in_the_cell": {"B": 9, "N": 11, "O": 53, "Si": 24, "Zr": 4}, "density_g_per_cm3": 2.64, "youngs_modulus_gpa": 84.409, "mean_coordination": 3.973, "mean_bond_length_angstrom": 1.681, "formation_energy_ev_per_atom": -2.571, "static_dielectric_constant": 5.853, "refractive_index": 1.647, "bulk_modulus_gpa": 52.387, "shear_modulus_gpa": 34.272, "electronic_dielectric_constant": 2.655, "hse06_gap_between_levels_at_gamma_ev": 4.331, "failures": [], "structure_from_the_learned_potential": {"cubic_cell_side_angstrom": 11.057, "positions_angstrom": {"B": [[1.864, 7.093, 4.379], [8.226, 3.33, 2.763], [6.044, 0.309, 5.703], [0.247, 0.476, 9.366], [10.588, 4.793, 7.459], [5.35, 3.628, 9.036], [7.803, 1.466, 4.186], [8.739, 3.512, 8.766], [0.289, 8.878, 2.095]], "N": [[6.146, 8.686, 0.07], [8.904, 6.768, 3.105], [7.035, 8.438, 2.552], [9.2, 3.99, 2.012], [7.818, 1.917, 2.795], [0.241, 5.922, 8.069], [6.818, 2.097, 0.183], [0.402, 1.918, 5.991], [9.167, 6.038, 0.01], [6.864, 0.653, 4.81], [10.939, 4.876, 5.985]], "O": [[6.013, 8.861, 7.459], [4.485, 9.381, 2.444], [5.084, 6.592, 6.647], [2.718, 2.538, 3.122], [1.71, 6.422, 10.423], [4.108, 6.972, 0.815], [2.909, 7.762, 3.777], [8.86, 1.941, 4.986], [6.432, 10.917, 1.665], [3.86, 1.8, 5.278], [7.87, 4.464, 9.237], [0.442, 9.1, 3.439], [8.473, 2.204, 8.972], [10.055, 7.393, 6.082], [2.461, 0.354, 6.959], [6.174, 6.173, 3.752], [10.598, 0.501, 3.686], [5.05, 11.036, 6.482], [5.017, 4.482, 8.038], [4.813, 3.978, 4.189], [10.108, 9.307, 1.536], [8.636, 9.253, 7.415], [8.836, 9.168, 10.542], [7.584, 4.069, 3.807], [2.87, 5.987, 8.033], [1.746, 4.034, 9.401], [5.161, 4.032, 10.332], [5.124, 8.592, 4.917], [2.375, 3.915, 5.309], [0.158, 5.397, 1.534], [1.618, 2.585, 0.672], [0.461, 10.287, 5.754], [4.215, 2.391, 1.041], [5.946, 4.184, 1.83], [1.198, 8.276, 1.38], [1.146, 6.263, 3.591], [4.915, 6.91, 9.327], [2.909, 4.663, 1.656], [9.795, 3.84, 7.943], [7.046, 0.062, 9.328], [6.665, 6.162, 0.06], [9.236, 9.514, 4.801], [11.001, 10.813, 10.488], [7.441, 7.732, 5.435], [5.861, 2.399, 8.727], [7.745, 7.127, 8.968], [3.249, 10.326, 4.631], [1.604, 7.216, 5.739], [10.512, 3.664, 10.649], [0.002, 3.238, 4.01], [0.124, 10.996, 8.127], [0.748, 1.724, 9.419], [8.872, 0.466, 0.755]], "Si": [[5.834, 7.942, 6.197], [5.939, 9.369, 1.659], [5.56, 3.182, 0.608], [0.319, 6.531, 6.448], [1.65, 5.632, 9.049], [0.851, 0.43, 6.767], [0.826, 3.526, 5.472], [2.851, 3.079, 1.595], [7.398, 7.269, 3.673], [3.492, 3.092, 4.424], [7.038, 1.636, 9.574], [6.087, 4.595, 3.393], [3.931, 9.025, 3.913], [3.587, 0.323, 5.813], [9.731, 10.279, 0.237], [10.689, 10.093, 4.395], [8.896, 8.53, 6.049], [10.403, 1.818, 4.597], [0.911, 3.018, 10.348], [5.348, 7.174, 10.884], [4.487, 6.013, 8.054], [7.476, 1.044, 1.371], [9.964, 4.724, 0.698], [7.886, 5.909, 9.982]], "Zr": [[2.202, 6.503, 1.281], [8.373, 7.735, 1.053], [7.295, 9.145, 8.984], [10.278, 5.32, 3.363]]}}, "structure_relaxed_by_dft": {"cubic_cell_side_angstrom": 11.038, "positions_angstrom": {"B": [[1.846, 7.117, 4.37], [8.219, 3.317, 2.765], [6.065, 0.283, 5.706], [0.253, 0.452, 9.353], [10.568, 4.781, 7.441], [5.334, 3.623, 9.011], [7.769, 1.42, 4.175], [8.738, 3.483, 8.727], [0.295, 8.853, 2.09]], "N": [[6.119, 8.663, 0.07], [8.879, 6.772, 3.07], [7.025, 8.462, 2.551], [9.198, 3.967, 2.012], [7.784, 1.916, 2.8], [0.243, 5.904, 8.057], [6.827, 2.125, 0.179], [0.401, 1.916, 5.974], [9.179, 6.008, 11.036], [6.861, 0.539, 4.751], [10.907, 4.884, 5.952]], "O": [[5.977, 8.848, 7.453], [4.468, 9.387, 2.434], [5.079, 6.578, 6.625], [2.728, 2.5, 3.136], [1.706, 6.398, 10.422], [4.111, 6.927, 0.83], [2.902, 7.778, 3.779], [8.826, 1.901, 4.985], [6.407, 10.916, 1.624], [3.865, 1.835, 5.324], [7.863, 4.449, 9.181], [0.445, 9.068, 3.439], [8.464, 2.178, 8.954], [10.004, 7.378, 6.098], [2.459, 0.351, 6.968], [6.163, 6.183, 3.752], [10.582, 0.499, 3.662], [5.062, 0.006, 6.505], [4.981, 4.464, 8.008], [4.816, 3.977, 4.182], [10.094, 9.28, 1.538], [8.603, 9.272, 7.404], [8.796, 9.146, 10.533], [7.594, 4.076, 3.818], [2.855, 6.006, 8.019], [1.756, 4.023, 9.378], [5.166, 4.048, 10.31], [5.115, 8.595, 4.906], [2.356, 3.937, 5.28], [0.175, 5.356, 1.544], [1.628, 2.572, 0.672], [0.456, 10.273, 5.738], [4.229, 2.396, 1.045], [5.956, 4.206, 1.832], [1.22, 8.268, 1.374], [1.14, 6.277, 3.575], [4.928, 6.876, 9.308], [2.907, 4.642, 1.694], [9.8, 3.807, 7.917], [7.011, 0.06, 9.34], [6.699, 6.177, 0.064], [9.214, 9.49, 4.78], [10.974, 10.772, 10.47], [7.42, 7.735, 5.434], [5.844, 2.39, 8.712], [7.737, 7.12, 8.951], [3.262, 10.344, 4.637], [1.575, 7.24, 5.729], [10.503, 3.636, 10.615], [11.021, 3.229, 3.992], [0.111, 10.964, 8.11], [0.782, 1.693, 9.403], [8.86, 0.465, 0.757]], "Si": [[5.817, 7.934, 6.181], [5.918, 9.374, 1.648], [5.564, 3.202, 0.611], [0.306, 6.531, 6.443], [1.643, 5.624, 9.038], [0.848, 0.431, 6.758], [0.811, 3.526, 5.45], [2.853, 3.054, 1.611], [7.382, 7.284, 3.659], [3.491, 3.099, 4.431], [7.024, 1.638, 9.562], [6.095, 4.602, 3.401], [3.923, 9.04, 3.907], [3.6, 0.348, 5.836], [9.709, 10.247, 0.249], [10.668, 10.074, 4.379], [8.867, 8.531, 6.044], [10.37, 1.807, 4.59], [0.926, 2.997, 10.321], [5.335, 7.152, 10.867], [4.47, 6.002, 8.028], [7.463, 1.057, 1.365], [9.959, 4.69, 0.698], [7.907, 5.882, 9.94]], "Zr": [[2.189, 6.475, 1.301], [8.284, 7.689, 1.007], [7.263, 9.144, 8.968], [10.244, 5.32, 3.368]]}}, "notes_on_the_results": {"known_limit": "Over the 6 cells of amorphous Si₆₆B₂₅Zr₉ oxynitride with 17% N, 5 of the 55 B atoms have only two neighbours. The learned potential's fast quench often leaves such atoms, so boron's coordination here, and the properties that depend on it, needn't be a real glass's."}, "run_times": ["melt and quench on the learned potential PET-MAD-S 1.6 (with VASP's single points, to correct its pressure), 6 runs (98 to 101 atoms): 3,275 to 4,427 s each on 4 vCPUs (Intel Xeon).", "r²SCAN+rVV10 relaxation in VASP, 6 runs (98 to 101 atoms): 229 to 581 s each on 16 vCPUs (AMD EPYC, Intel Xeon).", "r²SCAN response to a field in VASP, 4 runs (98 to 101 atoms): 1,286 to 1,921 s each on 16 vCPUs (AMD EPYC).", "r²SCAN+rVV10 force constants in VASP, 4 runs (98 to 101 atoms): 516 to 944 s each on 16 vCPUs (AMD EPYC).", "r²SCAN+rVV10 elastic constants in VASP, 6 runs (98 to 101 atoms): 660 to 1,327 s each on 16 vCPUs (AMD EPYC, Intel Xeon).", "HSE06 levels in VASP, 4 runs (98 to 101 atoms): 105 to 268 s each on 16 vCPUs (AMD EPYC, Intel Xeon).", "r²SCAN optical spectrum in VASP, 4 runs (98 to 101 atoms): 507 to 776 s each on 16 vCPUs (AMD EPYC, Intel Xeon).", "r²SCAN response to a field in VASP (again, by damped steps, as the Born charges had missed their sum rule), 2 runs (98 to 101 atoms): 1,745 to 2,702 s each on 16 vCPUs (AMD EPYC)."]}